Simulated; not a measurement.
{"formula": "CaFe(SO4)2", "space_group": "C2/m", "property": "magnetic ground state among collinear orders", "method": {"name": "r²SCAN+U (U = 2.5 eV on Fe)", "program": "dft", "known_error": "On oxides and halides with a U in our tests, it told rightly whether a magnet has a net moment or is an antiferromagnet in 158 of 184, missed measured ordered moments by 0.3 μB on average, and gave an order to 10 of 11 that really have none. Its competing phases and elements may have used any of our builds. Put on one zero, their energies agreed within 0.13 meV per atom in nine of ten, but about one magnetic run in fifty ended in another state."}, "notes": ["The moments are spins alone, and a site's is that within a sphere whose radius is about 0.4 of its atom's shortest bond.", "In our tests on oxides, the gap in r²SCAN with a U missed measured ones by 0.5 eV on average, and was about as often too wide as too narrow.", "With a U, an order of the d orbitals can distort a crystal far more than it really does."], "caution": "Some of these results are doubtful; see the notes after them.", "values": {"magnetic_order": "antiferromagnetic", "kind_of_order_is_decided_in_this_method": true, "net_moment_μB_per_formula_unit": 0.0, "site_moments_μB": {"Fe": [3.51, -3.51]}, "list_of_orders": [{"order": "the ground state's order (spins opposed in half of the Fe–Fe pairs at 5.12 Å, all at 5.17 Å and all at 6.68 Å)", "energy_meV_per_magnetic_atom": -1.6}, {"order": "spins opposed in half of the Fe–Fe pairs at 5.12 Å, all at 5.17 Å and none at 6.68 Å", "energy_meV_per_magnetic_atom": -1.6}, {"order": "spins opposed in all of the Fe–Fe pairs at 5.12 Å, none at 5.17 Å and none at 6.68 Å", "energy_meV_per_magnetic_atom": -0.6}, {"order": "spins opposed in all of the Fe–Fe pairs at 5.12 Å, none at 5.17 Å and all at 6.68 Å", "energy_meV_per_magnetic_atom": -0.6}, {"order": "parallel spins", "energy_meV_per_magnetic_atom": 0}]}, "structure": {"cell": {"a": 8.845, "b": 5.166, "c": 6.678, "beta": 91.41}, "sites": [["Ca", "2a", 0, 0, 0], ["Fe", "2c", 0, 0, 0.5], ["S", "4i", 0.3358, 0, 0.217], ["O", "4i", 0.18, 0, 0.2916], ["O", "4i", 0.3303, 0, 0.9977], ["O", "8j", 0.082, 0.2657, 0.7123]], "relaxed_in": "r²SCAN+U (U = 2.5 eV on Fe)", "starting_structure": "a calculated one from the Alexandria database"}, "ground_state": {"method": "r²SCAN+U", "program": "dft", "energy_above_hull_meV_per_atom": 59}, "notes_on_the_results": {"notes": ["By their coarse meshes of k-points, the list's energies can be several meV off.", "The crystal's relaxation began in space group P-3m1 with 12 atoms in the primitive cell, and didn't keep that symmetry.", "Spins are opposed in half of the Fe–Fe pairs at 5.12 Å and in all at 5.17 Å. The spins form alternating (−1 1 1) layers, 3.7 Å apart.", "This is the lowest state found from seven collinear starts. The list's distances and energies, per Fe, are from rougher runs with fewer k-points, on the structure relaxed from parallel spins. With the full k-points, and relaxed only where that promised a gain, this state lies 1.6 meV per Fe below parallel spins. Relaxing this order promised next to no gain, so its structure is the one to which the parallel start relaxed. The list leaves out further states, from 0.0 up.", "The electrons with a U may settle in several states, and this is the lowest that a search found in this cell. The orbitals with a U have less symmetry than the starting structure, and the atoms were free to follow."]}}